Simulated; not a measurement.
{"formula": "ZrCuGeAs", "space_group": "P4/nmm", "property": "surface energy and work function", "of": {"face": "(0 0 1)", "terminations": ["2 Cu, with As at 1.68 Å beneath it as cut", "As, with Zr at 0.96 Å beneath it as cut"]}, "method": {"name": "r²SCAN on a slab", "program": "dft", "known_error": "In our r²SCAN tests, work functions were 0.2 eV too low on average and up to 0.7 (37 faces of 16 crystals), and five elements' mean surface energies within 21% of measurement; compounds' are untested."}, "notes": ["The surface stress is rough: in our test on one face of a metal, it went from 0.8 to 1.9 N/m with the mesh and the thickness.", "The cut breaks 29.0 Cu–As (2.50 Å) and 29.0 Zr–Cu (3.23 Å) bonds per nm², for the two new faces together.", "The slab's two sides differ, so its energy and stress are their means, and any pair of numbers is in the order of the terminations.", "The slab is bare and stoichiometric. A learned potential (PET-OMat) chose its cut and starting positions, from which r²SCAN relaxed it, with its middle held. A reconstruction may have been missed, and no other thickness was tried."], "structure": {"origin_choice": 2, "cell": {"a": 3.711, "c": 9.67}, "sites": [["Zr", "2c", 0.25, 0.25, 0.2733], ["Cu", "2a", 0.75, 0.25, 0], ["Ge", "2b", 0.75, 0.25, 0.5], ["As", "2c", 0.25, 0.25, 0.8263]], "relaxed_in": "r²SCAN", "starting_structure": "a calculated one from the Materials Project", "slab": {"atoms": 16, "thickness_A": 19.3, "surface_cell": {"a": 3.71, "b": 3.71, "gamma": 90.0}}}, "values": {"mean_surface_energy_J_per_m2": 1.48, "work_function_eV": [4.78, 5.19], "mean_tensile_surface_stress_averaged_over_directions_N_per_m": 1.5, "outer_atoms_move_out_from_slab_middle_A": [{"Cu": -0.14}, {"As": -0.06}]}, "ground_state": {"method": "r²SCAN", "program": "dft", "energy_above_hull_meV_per_atom": 2, "magnetic_order": "none"}, "run_times": {"this_property": ["The learned potential PET-OMat, first guess at the structure, which DFT may not use (8 atoms): 14 s on 4 vCPUs (AMD EPYC).", "The learned potential PET-OMat, screening and relaxations of candidate slabs, 3 runs (at most 112 atoms): from 33 s (1 face) to 2.9 min (12 faces) on 16 vCPUs (AMD EPYC), summing to 4.1 min.", "r²SCAN relaxation in a fixed cell, 3 runs (cell with vacuum): from 15 s (16 atoms, 100 k-points, 4 steps) to 66 s (40 atoms, 28 k-points, 6 steps) on 16 vCPUs (AMD EPYC), summing to 2.1 min.", "r²SCAN single point, 3 runs (cell with vacuum): from 13 s (16 atoms, 225 k-points) to 42 s (24 atoms, 90 k-points) on 16 vCPUs (AMD EPYC), summing to 95 s.", "r²SCAN single point, 3 runs (8 atoms): from 25 s (1,575 k-points) to 1.9 min (1,595 k-points) on 4 vCPUs (AMD EPYC), summing to 3.1 min.", "Together these used 2.3 vCPU-hours.", "These runs were for 3 cuts of its faces together."]}}